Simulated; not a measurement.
{"material": "amorphous SiO₂/largely crystalline HfO₂ with an oxide layer of 50% Bi and 50% Rb", "family": "dipole layers between amorphous silica and largely crystalline hafnia", "design": {"dopant": "Rb", "codopant": "Bi", "share": 50}, "added_cations_1e14_per_cm2": {"Bi": 3.63, "Rb": 3.63}, "method": "Learned potentials made this structure. NEP89 quenched the two films, and PET-MAD relaxed them, and then, with every mass set to 25 u, melted the middle of the stack at 5000 K, held it at 3200 K for 4.5 ps, cooled it to 1400 K in 9 ps and then to 100 K, and relaxed it. r²SCAN at 500 eV (PAW, Γ point, dipole correction) then relaxed it for up to 12 steps, towards 0.12 eV/Å. Atoms tagged 0 stayed where the potentials put them, and those tagged 2 moved as one body. The undoped stacks' and crystalline oxides' values were calculated beforehand in the DFT code, with the same PAW files. A threshold shift is the vacuum step of a blank, which is the same stack with a layer of HfO₂, less this stack's.", "check_against_measurements": "This method missed its check: for six elements, differences between mean shifts were 0.32 V off, where 0.25 was allowed and predicting no change gives 0.44. That supports a large change's direction, and not its size. The other quantities are unchecked. No measured shift was compared for Bi. No measured shift was compared for Rb.", "limits": "There is no silicon channel, gate metal or fixed charge, and the layer was put at the interface by hand. The potentials have no explicit long-range electrostatics. PET-MAD's energies favour large dipoles more than r²SCAN's do, so it probably exaggerates differences between layers. The slab's free faces can set its gap. The melt's height is fixed by an assumed volume for each oxide, which the added thickness mostly repeats.", "note": "This is one small glass. Its step scatters from glass to glass by 0.6 to 1.2 V, depending on the layer, so only the mean of many is a prediction. A state's shares are as the DFT code divides it among the atoms, and another division would give other shares.", "zero_of_the_shifts": "The blank only adds HfO₂ to HfO₂, which should shift nothing, yet its vacuum step lies 0.26 ± 0.05 V from that of the stack with no layer, for an unknown cause. So the zero of these shifts is unsure by about that much, and those from the blank were mostly more negative than the measured ones.", "threshold_shift_of_all_cells_V": {"mean": -1.422, "standard_error": 0.084, "cells": 125, "mean_from_the_stack_with_no_layer": -1.171}, "r2SCAN": {"vacuum_step_hafnia_less_silica_eV": -1.266, "slab_gap_eV": 4.052, "highest_filled_state_shares": {"Si": 0.05, "O": 0.92, "Hf": 0.0, "Rb": 0.01, "Bi": 0.02}, "lowest_empty_state_shares": {"Si": 0.0, "O": 0.42, "Hf": 0.49, "Rb": 0.01, "Bi": 0.08}, "threshold_shift_V": -0.335, "largest_force_left_eV_per_angstrom": 0.117, "dopants": {"Bi": {"effective_coordination_number": 3.58, "oxygen_bond_angstrom": 2.183, "share_of_its_oxygens_on_Si": 0.25, "share_of_its_oxygens_on_Hf": 0.81}, "Rb": {"effective_coordination_number": 5.71, "oxygen_bond_angstrom": 2.972, "share_of_its_oxygens_on_Si": 0.35, "share_of_its_oxygens_on_Hf": 0.65}}, "Si_O_Si_bridges": 45, "oxygens_on_one_Si": 6, "O_O_bonds": 0}, "structure_from_the_learned_potentials": {"cell_angstrom": [10.5, 10.5, 30.0], "elements": "Si Si Si Si O Si O O O O O O O O Si O Si O O O O Si Si O Si O Si Si O Si O Si O O Si O O Si Si O Si O O O Si O Si O O O O O O O O Si O O O Si O O O O O O Si O O O Si O O O O Hf Hf Hf O O Hf O Hf O Hf O O Hf O O Hf Hf O O Hf Hf O O Hf Hf O O O O Hf O O Hf O Hf O O Hf O O O O O O O Hf O O O O Hf Hf O O O O O Hf Hf O O O O O O O O Hf Hf Rb Rb Rb O O Bi O Bi Bi O Bi O O O Rb O", "tags": "1011010101001010100110011001000000101001000111001101111100101101010111101222222221111221111221211111112211122121212122121112112122111222121222221111111111111111", "positions_angstrom": [[4.294, 2.399, 14.092], [0.029, 0.477, 6.454], [5.287, 1.208, 11.335], [1.621, 1.705, 10.264], [0.359, 4.674, 5.815], [9.461, 2.582, 11.13], [9.82, 3.483, 7.837], [9.015, 1.265, 11.999], [0.684, 6.24, 8.024], [3.091, 1.677, 14.884], [0.181, 1.954, 5.802], [3.672, 9.9, 8.106], [9.999, 7.287, 10.537], [10.15, 7.222, 5.826], [4.726, 3.942, 9.704], [7.643, 7.976, 5.904], [10.327, 6.129, 9.426], [6.54, 6.491, 7.702], [8.519, 3.264, 5.534], [4.654, 0.083, 10.349], [0.838, 8.762, 12.164], [5.299, 6.483, 8.714], [2.772, 0.63, 7.504], [2.115, 2.945, 11.176], [8.188, 10.471, 11.468], [7.267, 3.893, 7.756], [9.726, 9.904, 8.975], [2.632, 5.014, 13.878], [4.418, 3.445, 8.205], [9.18, 8.419, 6.33], [9.658, 9.838, 5.654], [4.358, 3.107, 6.635], [4.987, 6.878, 5.623], [2.139, 1.494, 8.733], [2.047, 4.567, 11.002], [1.559, 10.446, 6.662], [4.557, 1.499, 12.738], [0.732, 6.16, 6.394], [6.57, 6.749, 6.113], [5.153, 7.989, 9.388], [3.713, 6.039, 6.286], [9.44, 8.628, 7.949], [3.912, 6.239, 7.89], [5.303, 2.68, 10.567], [4.145, 9.267, 9.54], [1.344, 4.4, 14.642], [8.556, 4.02, 8.711], [9.779, 0.637, 7.898], [6.682, 0.476, 11.712], [9.625, 6.973, 13.292], [2.232, 6.563, 5.893], [0.046, 1.936, 10.119], [5.72, 5.261, 9.73], [8.685, 9.099, 12.147], [8.338, 3.216, 10.111], [9.884, 7.924, 12.092], [7.074, 5.351, 5.463], [8.817, 5.601, 9.034], [9.927, 3.66, 12.198], [9.993, 3.36, 6.225], [0.744, 5.02, 10.184], [1.99, 0.475, 11.267], [3.708, 4.437, 5.938], [0.62, 9.598, 9.656], [3.584, 1.677, 6.546], [2.164, 5.406, 12.366], [7.146, 3.866, 6.131], [3.416, 4.747, 10.191], [2.91, 8.656, 10.423], [8.453, 10.233, 9.89], [1.598, 9.445, 10.923], [5.812, 2.971, 5.901], [2.813, 5.607, 18.662], [0.74, 6.498, 24.484], [7.743, 6.498, 24.477], [4.242, 10.379, 23.006], [5.992, 2.544, 24.107], [7.742, 10.381, 23.008], [5.992, 4.014, 22.714], [9.494, 6.543, 22.521], [9.491, 2.543, 24.114], [8.232, 0.319, 16.102], [7.287, 3.875, 15.806], [7.419, 2.407, 20.331], [2.617, 1.334, 20.454], [5.993, 6.542, 22.521], [9.493, 4.014, 22.723], [3.746, 3.887, 19.095], [9.449, 2.556, 18.782], [5.657, 10.478, 18.602], [9.646, 1.108, 17.214], [7.743, 5.129, 23.004], [7.738, 3.691, 24.534], [0.771, 5.469, 20.745], [0.742, 5.131, 23.01], [7.691, 3.909, 18.96], [2.536, 0.258, 18.776], [9.821, 7.678, 18.717], [2.446, 1.244, 16.785], [2.502, 6.816, 20.224], [4.166, 5.383, 20.876], [6.998, 2.527, 17.368], [2.489, 1.294, 22.524], [2.491, 9.267, 22.723], [9.203, 1.256, 20.381], [5.038, 7.759, 17.204], [3.633, 10.115, 16.526], [0.74, 10.381, 23.01], [5.994, 1.291, 22.524], [0.614, 9.289, 19.005], [2.488, 6.545, 22.526], [4.202, 7.946, 20.05], [4.242, 5.13, 23.005], [2.039, 3.042, 19.771], [4.244, 6.496, 24.48], [0.627, 2.192, 16.346], [9.491, 9.266, 22.718], [4.243, 3.689, 24.532], [4.213, 0.003, 20.966], [5.993, 9.263, 22.717], [5.925, 0.955, 20.377], [7.71, 10.462, 20.936], [8.165, 5.35, 20.432], [0.741, 1.249, 24.485], [3.563, 2.754, 17.453], [9.811, 6.698, 20.438], [2.492, 2.543, 24.11], [8.877, 3.421, 14.83], [7.74, 8.94, 24.534], [0.739, 8.941, 24.535], [0.677, 0.36, 20.745], [5.715, 2.559, 14.925], [3.995, 9.16, 18.249], [2.491, 7.794, 24.111], [4.243, 8.938, 24.534], [0.742, 3.691, 24.537], [6.335, 5.534, 15.269], [7.742, 1.248, 24.484], [0.662, 10.255, 17.075], [4.241, 1.247, 24.479], [2.492, 4.016, 22.721], [9.491, 1.294, 22.527], [5.992, 7.792, 24.107], [9.491, 7.792, 24.107], [1.936, 8.722, 14.763], [7.578, 5.336, 12.314], [8.449, 7.644, 15.928], [3.21, 6.29, 14.698], [8.244, 4.84, 17.291], [0.203, 2.725, 14.074], [5.778, 4.699, 18.833], [5.834, 6.582, 20.167], [4.548, 5.887, 16.4], [0.864, 8.077, 20.713], [6.166, 0.741, 16.492], [4.509, 2.395, 20.251], [3.837, 3.914, 13.693], [9.353, 10.457, 18.879], [0.558, 4.807, 17.344], [2.207, 8.145, 18.472]]}, "structure_after_r2SCAN": {"cell_angstrom": [10.5, 10.5, 30.0], "elements": "Si Si Si Si O Si O O O O O O O O Si O Si O O O O Si Si O Si O Si Si O Si O Si O O Si O O Si Si O Si O O O Si O Si O O O O O O O O Si O O O Si O O O O O O Si O O O Si O O O O Hf Hf Hf O O Hf O Hf O Hf O O Hf O O Hf Hf O O Hf Hf O O Hf Hf O O O O Hf O O Hf O Hf O O Hf O O O O O O O Hf O O O O Hf Hf O O O O O Hf Hf O O O O O O O O Hf Hf Rb Rb Rb O O Bi O Bi Bi O Bi O O O Rb O", "tags": "1011010101001010100110011001000000101001000111001101111100101101010111101222222221111221111221211111112211122121212122121112112122111222121222221111111111111111", "positions_angstrom": [[4.181, 1.933, 14.128], [0.029, 0.477, 6.454], [5.26, 1.152, 11.299], [1.605, 1.664, 10.255], [0.359, 4.674, 5.815], [9.466, 2.535, 11.125], [9.82, 3.483, 7.837], [9.006, 1.208, 11.976], [0.684, 6.24, 8.024], [3.057, 1.048, 14.869], [0.181, 1.954, 5.802], [3.672, 9.9, 8.106], [9.98, 7.296, 10.512], [10.15, 7.222, 5.826], [4.702, 3.932, 9.717], [7.643, 7.976, 5.904], [10.331, 6.123, 9.43], [6.54, 6.491, 7.702], [8.519, 3.264, 5.534], [4.674, 0.048, 10.287], [0.81, 8.734, 12.164], [5.299, 6.483, 8.714], [2.772, 0.63, 7.504], [2.098, 2.894, 11.157], [8.162, 10.429, 11.448], [7.267, 3.893, 7.756], [9.726, 9.904, 8.975], [2.522, 4.611, 13.995], [4.418, 3.445, 8.205], [9.18, 8.419, 6.33], [9.658, 9.838, 5.654], [4.358, 3.107, 6.635], [4.987, 6.878, 5.623], [2.139, 1.494, 8.733], [2.03, 4.511, 11.056], [1.559, 10.446, 6.662], [4.45, 1.269, 12.667], [0.732, 6.16, 6.394], [6.57, 6.749, 6.113], [5.154, 7.98, 9.384], [3.713, 6.039, 6.286], [9.44, 8.628, 7.949], [3.912, 6.239, 7.89], [5.263, 2.657, 10.589], [4.13, 9.24, 9.525], [1.194, 4.017, 14.71], [8.556, 4.02, 8.711], [9.779, 0.637, 7.898], [6.67, 0.46, 11.692], [9.634, 6.921, 13.26], [2.232, 6.563, 5.893], [0.03, 1.885, 10.098], [5.699, 5.249, 9.724], [8.651, 9.057, 12.13], [8.358, 3.216, 10.118], [9.854, 7.898, 12.069], [7.074, 5.351, 5.463], [8.817, 5.601, 9.034], [9.982, 3.53, 12.246], [9.993, 3.36, 6.225], [0.753, 5.05, 10.241], [1.978, 0.442, 11.261], [3.708, 4.437, 5.938], [0.616, 9.584, 9.655], [3.584, 1.677, 6.546], [2.15, 5.182, 12.51], [7.146, 3.866, 6.131], [3.405, 4.735, 10.251], [2.895, 8.63, 10.411], [8.437, 10.209, 9.872], [1.585, 9.414, 10.93], [5.812, 2.971, 5.901], [2.711, 4.788, 18.608], [0.599, 5.616, 24.434], [7.602, 5.615, 24.426], [4.102, 9.496, 22.956], [5.851, 1.661, 24.056], [7.601, 9.498, 22.958], [5.851, 3.132, 22.664], [9.353, 5.66, 22.471], [9.35, 1.66, 24.063], [8.034, -0.38, 16.119], [7.211, 3.258, 15.795], [7.286, 1.561, 20.277], [2.483, 0.51, 20.411], [5.852, 5.659, 22.471], [9.352, 3.132, 22.672], [3.617, 3.05, 19.07], [9.313, 1.726, 18.734], [5.527, 9.748, 18.509], [9.539, 0.325, 17.169], [7.602, 4.246, 22.953], [7.597, 2.808, 24.484], [0.624, 4.618, 20.66], [0.602, 4.248, 22.959], [7.544, 3.104, 18.948], [2.423, -0.518, 18.712], [9.677, 6.863, 18.692], [2.337, 0.435, 16.7], [2.365, 5.98, 20.182], [4.018, 4.542, 20.832], [6.849, 1.855, 17.322], [2.348, 0.412, 22.474], [2.35, 8.384, 22.672], [9.057, 0.403, 20.328], [4.993, 6.969, 17.336], [3.468, 9.272, 16.475], [0.599, 9.498, 22.959], [5.853, 0.409, 22.473], [0.463, 8.458, 18.99], [2.347, 5.663, 22.475], [4.05, 7.122, 20.05], [4.101, 4.247, 22.955], [1.906, 2.223, 19.733], [4.103, 5.613, 24.429], [0.508, 1.401, 16.228], [9.35, 8.383, 22.667], [4.102, 2.806, 24.482], [4.078, -0.855, 20.891], [5.852, 8.381, 22.667], [5.785, 0.131, 20.342], [7.564, 9.611, 20.879], [8.008, 4.502, 20.46], [0.601, 0.366, 24.434], [3.491, 1.878, 17.451], [9.671, 5.851, 20.405], [2.351, 1.66, 24.059], [8.794, 2.874, 14.778], [7.6, 8.057, 24.484], [0.598, 8.058, 24.485], [0.543, -0.506, 20.685], [5.605, 2.05, 14.935], [3.852, 8.397, 18.246], [2.35, 6.911, 24.06], [4.102, 8.055, 24.483], [0.601, 2.809, 24.486], [6.302, 4.946, 15.292], [7.601, 0.366, 24.433], [0.532, 9.464, 17.055], [4.1, 0.364, 24.428], [2.351, 3.133, 22.67], [9.35, 0.412, 22.477], [5.852, 6.909, 24.056], [9.35, 6.91, 24.057], [1.418, 7.87, 14.842], [7.613, 5.213, 12.48], [8.133, 7.06, 16.237], [3.16, 5.817, 14.866], [8.143, 4.123, 17.347], [0.148, 2.308, 14.035], [5.643, 3.892, 18.83], [5.684, 5.764, 20.141], [4.486, 5.172, 16.439], [0.708, 7.23, 20.696], [5.981, 0.114, 16.46], [4.37, 1.573, 20.247], [3.659, 3.453, 13.855], [9.21, 9.635, 18.816], [0.415, 3.969, 17.432], [2.08, 7.347, 18.463]]}, "run_times": ["melt and quench of 2 cells with the learned potential PET-MAD, 64 runs (160 atoms): 1,852 to 6,949 s each on 4 vCPUs (AMD EPYC, Intel Xeon).", "r²SCAN relaxation, 125 runs (160 atoms): 99 to 931 s each on 16 vCPUs (AMD EPYC, Intel Xeon).", "HSE06 single point, 3 runs (160 atoms): 389 to 431 s each on 16 vCPUs (AMD EPYC)."]}